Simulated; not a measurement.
{"formula": "KSr2NpO5", "space_group": "Immm", "property": "orbital make-up of the electronic states", "method": {"name": "r²SCAN+U (U = 1 eV on Np), with Löwdin's projections of the states", "program": "dft", "known_error": "We haven't tested it with a U on an f shell, and without a U another choice of orbitals often changes a share by 10 to 60% of itself, and typically moves a centre by 0.1 eV, or by 0.3 for an early metal's d and 0.7 for a metal's p."}, "notes": ["The DFT code projects the states on free atoms' orbitals, made orthogonal by Löwdin's method, and our own script averages over energy, so counts and shares are approximate.", "A shell's centre is the mean energy of the middle 80% of its filled states, over all its element's atoms, and its marks are the means around their 10% and 90% points. Its count includes its share of the bonds, so a formally empty shell has one too.", "What a shell has below the lowest energy that is counted, as in the 2s bands of N, O and F, is left out, so its count can be short.", "Energies are from the valence-band top, and states are counted down to −12 eV, or −17 for K 3p. A shell may have gaps between its marks, so its centre is a mean and needn't be a level. Weight in a distant band can pull a mark far out, and the centre too.", "The U lowers the filled states of the shell that it acts on and raises the empty ones, so these figures depend on its size.", "In reality the 5f states of Np are much changed by spin–orbit coupling and by correlation, which are left out, so their figures are only a rough guide.", "The shares of the highest filled and the lowest empty state are means over any states that are degenerate with them. Those within 0.3 eV can differ, since a flatter band nearby can outweigh that state.", "The rest of the states lies in shells that aren't named, such as most elements' outer s, or in no orbital, as between the atoms. Most metals' empty p shells aren't projected on, so their neighbours' counts and shares take in part of that weight.", "The empty d shell of Sr is projected on for the shares, and not for the counts.", "The d shells of Sr and Np are wide enough to take in part of the neighbours' states, so their weight in the filled states can be too high.", "The remaining notes are on the crystal's structure and ground state.", "The ground state's moments on neptunium are the spins alone, without the orbital moments that spin–orbit coupling brings. The real moments on neptunium, and their order, may be quite different, or they may vanish.", "With spin–orbit coupling a gap in r²SCAN+U is usually too narrow, so it needn't be nearer the real one than the gap without.", "r²SCAN+U can choose the wrong magnetic order, or give one to a crystal that really has none."], "caution": "The crystal's structure or ground state is in some doubt; see the notes after the results.", "structure": {"cell": {"a": 4.349, "b": 6.252, "c": 11.767}, "sites": [["K", "2a", 0, 0, 0], ["Sr", "4j", 0.5, 0, 0.2789], ["Np", "2c", 0.5, 0.5, 0], ["O", "2d", 0.5, 0, 0.5], ["O", "8l", 0, 0.2226, 0.3637]], "relaxed_in": "r²SCAN+U (U = 1 eV on Np)", "starting_structure": "a calculated one from the Alexandria database"}, "values": {"filled_shells": {"K 3p": {"electrons_per_atom": 6.0, "centre_eV": -14.25, "lower_mark_eV": -14.4, "upper_mark_eV": -14.2}, "Np 6d": {"electrons_per_atom": 1.6, "centre_eV": -3.97, "lower_mark_eV": -4.6, "upper_mark_eV": -3.1}, "Np 5f": {"electrons_per_atom": 3.6, "centre_eV": -1.66, "lower_mark_eV": -3.4, "upper_mark_eV": -0.1}, "O 2p": {"electrons_per_atom": 5.0, "centre_eV": -2.89, "lower_mark_eV": -4.1, "upper_mark_eV": -1.7}}, "shares_within_0.3_eV_of_the_valence_band_top_percent": {"Np 5f": 76, "O 2p": 21, "Sr 4d": 1, "Np 6d": 1, "the rest": 1}, "shares_within_0.3_eV_of_the_conduction_band_bottom_percent": {"Np 5f": 86, "O 2p": 8, "Sr 4d": 4, "the rest": 2}, "shares_of_the_highest_filled_state_percent": {"Np 5f": 73, "O 2p": 25, "Np 6d": 1, "Sr 4d": 1, "the rest": 1}, "shares_of_the_lowest_empty_state_percent": {"Np 5f": 87, "O 2p": 7, "Sr 4d": 4, "the rest": 1}}, "ground_state": {"method": "r²SCAN+U", "program": "dft", "energy_above_hull_meV_per_atom": 55, "magnetic_order": "antiferromagnetic"}, "notes_on_the_results": {"notes": ["The highest energy at which K 3p holds most of the states is −14.12 eV, and the next band begins 8.90 eV above that.", "The remaining notes are on the crystal's structure and ground state.", "The electrons with a U may settle in several states, and this is the lowest that a search found in this cell."]}, "run_times": {"this_property": ["r²SCAN+U single point with density of states, 2 runs (18 atoms, 75 k-points, 700-point k-mesh for the density of states, spin-polarised): 71 to 90 s each on 16 vCPUs (Intel Xeon).", "Of these, the runs added for the analysis of the shells (methods run: r²SCAN+U) used 24 vCPU-minutes.", "Of these, the runs added for the analysis of the band edges (methods run: r²SCAN+U) used 19 vCPU-minutes.", "A calculation may also rest on runs that weren't added for it."]}}